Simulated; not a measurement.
{"formula": "ErAl3(BO3)4", "space_group": "R32", "property": "large polarons", "method": {"name": "r²SCAN, by Fröhlich's model and Feynman's solution of it, from the band masses, the Born charges and the vibrations at Γ", "program": "our DFT code", "known_error": "In our tests on six simple semiconductors and halides, the electrons' coupling lay within 20% of the value that follows from measurements in five (listed by Devreese, arXiv:cond-mat/0004497) and was half of it in CuCl (whose measured phonon we took from memory), and holes, edges of d or f bands and compounds of Pb, Bi or Po weren't tested; none of those tests used our PAW files with 4f in the core."}, "notes": ["With 4f held in the core, the band edges are those of the other electrons, and the real crystal may have a 4f level between them.", "Masses are in electron masses, at the polar phonons' energy from each band edge, and α is the Fröhlich coupling. The model leaves out short-range forces, which can trap a carrier whatever its α.", "Here k is in the reciprocal vectors of the cell that is given.", "The remaining notes are on the crystal's structure and ground state.", "Er is calculated as trivalent, with its 4f electrons held in the core, so their moment and levels are left out. Its PAW file is pslibrary's, regenerated with an added f projector that was set by agreement with VASP.", "The gap in r²SCAN is usually too narrow, but the 4f levels that are left out, above all Pr's and Tb's, can really lie inside a wide gap, and make the real one narrower still."], "values": {"electron_frohlich_coupling": 5.57, "electron_polaron_binding_meV": null, "electron_polaron_mass_m_e": null, "hole_frohlich_coupling": null, "hole_polaron_binding_meV": null, "hole_polaron_mass_m_e": null, "mean_longitudinal_polar_phonon_meV": 70}, "structure": {"cell": {"a": 9.269, "c": 7.2}, "sites": [["Er", "3a", 0, 0, 0], ["Al", "9d", 0.5556, 0, 0], ["B", "3b", 0, 0, 0.5], ["B", "9e", 0.4435, 0, 0.5], ["O", "9e", 0.5918, 0, 0.5], ["O", "9e", 0.8512, 0, 0.5], ["O", "18f", 0.0328, 0.2159, 0.1867]], "relaxed_in": "r²SCAN", "starting_structure": "a measured one from the Crystallography Open Database"}, "ground_state": {"method": "r²SCAN", "program": "our DFT code", "energy_above_hull_meV_per_atom": 0, "magnetic_order_without_4f_moments": "none"}, "notes_on_the_results": {"notes": ["ε∞ is 3.07 and ε₀ is 9.98, and 1/ε∞ − 1/ε₀, as a mean over directions, is 0.225. The longitudinal polar modes that screen most lie between 14 and 180 meV. One mean stands for them only roughly.", "Electrons, at a point near k = (0.03, 0, 0.58): the conductivity mass is 2.3, and α uses ⟨√m⟩² = 2.8. Summed over the polar modes, α is 5.57, and with a mean phonon of 72 meV the length √(ħ/2mω) is 4.4 Å. The polaron is bound by 443 meV, and its mass is 38. With the band's anisotropy, the coupling is taken to add to the polaron's mass as α = 7.17 would in a round band. By direction and band, the masses run from about 1.1 to 5.6 or more, so one mass stands for them only roughly. The polaron's binding and mass count as no value, since so strongly coupled a carrier may well trap itself and hop, which a large polaron's model doesn't describe.", "Holes, at the zone-boundary point k = (0.5, 0.5, 0): the conductivity mass is 15, and α uses ⟨√m⟩² = 16. Summed over the polar modes, α is 14.13, and with a mean phonon of 69 meV the length √(ħ/2mω) is 1.8 Å. The polaron is bound by 1660 meV, and its mass is 13000. By direction and band, the masses run from about 9.6 to 43 or more, so one mass stands for them only roughly. The polaron's binding and mass are unsure, since so strongly coupled a carrier may well trap itself and hop, which a large polaron's model doesn't describe. None of these numbers for the holes counts as a value, since in r²SCAN another valley at the zone-boundary point k = (0, 1, 0.5), or a flat stretch of the band, lies within 0.05 eV of their edge, and the model leaves that out."]}, "run_times": {"this_property": ["Our DFT code, r²SCAN DFPT Γ-point phonons, permittivity and Born charges with their ground state (20 atoms, 4×4×4 k-mesh): 4.9 min on 16 vCPUs (AMD EPYC).", "Our DFT code, r²SCAN single point with band energies, 2 runs (20 atoms, 4×4×4 k-mesh): 9 s (bands at 204 k-points) and 10 s (bands at 105 k-points) on 16 vCPUs (AMD EPYC).", "Our DFT code, r²SCAN single point with band energies, 4 runs (20 atoms, 4×4×4 k-mesh): from 7 s (bands at 1 k-point) to 15 s (bands at 34 k-points) on 4 vCPUs (AMD EPYC), summing to 43 s.", "Together these used 86 vCPU-minutes."]}}